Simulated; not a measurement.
{"formula": "Sr6Co5O15", "space_group": "C2", "property": "Bader charges", "method": {"name": "r²SCAN+U (U = 2.3 eV on Co), with Bader's analysis of the density", "program": "our DFT code", "known_error": "In our tests on over 100 crystals, our DFT code's and VASP's mean charges of an element differed by 0.01 e in the median, and by about 0.3 e at most, in perchlorates, where our DFT code's match a calculation with all the electrons."}, "notes": ["Sites are numbered by element in the order of the structure's list, and are given only where an element's atoms differ by 0.05 e or more.", "A Bader charge is not an oxidation state: in a salt it's usually smaller, and in an alloy it also counts how the atoms share the space.", "Our own script averages the atoms' charges, and gives any maximum of the density on a bond between two like atoms of a non-metal or metalloid to those atoms.", "The remaining notes are on the crystal's structure and ground state.", "In our tests on oxides, the gap in r²SCAN with a U missed measured ones by 0.5 eV on average, and was about as often too wide as too narrow.", "r²SCAN+U can choose the wrong magnetic order, or give one to a crystal that really has none.", "With a U, an order of the d orbitals can distort a crystal far more than it really does."], "caution": "The crystal's structure or ground state is in some doubt; see the notes after the results.", "structure": {"cell": {"a": 9.965, "b": 9.523, "c": 6.892, "beta": 93.07}, "sites": [["Sr", "2a", 0, 0, 0], ["Sr", "2b", 0, 0.8281, 0.5], ["Sr", "4c", 0.1531, 0.2977, 0.8125], ["Sr", "4c", 0.1815, 0.4617, 0.3575], ["Co", "2a", 0, 0.6371, 0], ["Co", "4c", 0.0984, 0.1423, 0.4008], ["Co", "4c", 0.2036, 0.6414, 0.7998], ["O", "2b", 0, 0.2971, 0.5], ["O", "4c", 0.0408, 0.5372, 0.78], ["O", "4c", 0.077, 0.064, 0.6544], ["O", "4c", 0.0819, 0.7832, 0.8515], ["O", "4c", 0.1231, 0.2301, 0.1557], ["O", "4c", 0.1891, 0.6048, 0.059], ["O", "4c", 0.193, 0.99, 0.2865], ["O", "4c", 0.2218, 0.7085, 0.5404]], "relaxed_in": "r²SCAN+U (U = 2.3 eV on Co)", "starting_structure": "a calculated one from the Materials Project"}, "values": {"mean_charges_e": {"Sr": 1.63, "Co": 1.54, "O": -1.16}, "charges_of_unlike_sites_e": {"Co1": 1.6, "Co2": 1.42, "Co3": 1.62, "O1": -1.23, "O2": -1.09, "O3": -1.24, "O4": -1.1, "O5": -1.21, "O6": -1.09, "O7": -1.19, "O8": -1.2}, "mean_basin_volumes_Å3": {"Sr": 16.2, "Co": 7.1, "O": 12.9}}, "ground_state": {"method": "r²SCAN+U", "program": "our DFT code", "energy_above_hull_meV_per_atom": 0, "magnetic_order": "ferrimagnetic", "kind_of_order_is_decided_in_this_method": false}, "notes_on_the_results": {"notes": ["The remaining notes are on the crystal's structure and ground state.", "The crystal's relaxation began in space group R32 with 26 atoms in the primitive cell, and didn't keep that symmetry.", "The magnetic order is undecided, since the lowest states are too close to rank with confidence."]}, "run_times": {"this_property": ["Our DFT code, r²SCAN+U single point with Bader charges (26 atoms, 128 k-points, spin-polarised): 2.6 min on 16 vCPUs (AMD EPYC)."]}}